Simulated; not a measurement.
{"formula": "LaCu6Zn6", "space_group": "Immm", "property": "relaxed structure and formation energy", "method": {"name": "r²SCAN", "program": "dft", "known_error": "On alloys and other crystals with few anions or none in our tests, it missed measured formation enthalpies by 0.05 eV per atom and volumes by 1.5% on average. Its competing phases and elements may have used any of our builds. Put on one zero, their energies agreed within 0.13 meV per atom in nine of ten, but about one magnetic run in fifty ended in another state."}, "notes": ["A learned potential took the relaxation's first steps, and DFT finished it. No distortion of lower symmetry was looked for, except any that an order of spins or orbitals brings, so the crystal may be unstable against one.", "The hull is built from a list of measured and predicted phases of these elements, in the same method. Most of those were relaxed by a learned potential and then loosely by DFT, which in a few left the potential's cell as it was.", "In our tests the cohesive energies of 22 transition metals missed by 0.4 eV per atom on average, and a compound carries its elements' errors in proportion.", "The states at the Fermi level are averaged over about 0.1 eV.", "A label such as Cu1 counts that element's sites, in the structure's order.", "The formation energy is relative to double hcp La, fcc Cu and hcp Zn.", "Our list of phases has no other structure of this formula, so none was compared."], "values": {"formation_energy_eV_per_atom": -0.159, "energy_above_hull_meV_per_atom": 52, "cohesive_energy_eV_per_atom": 2.94, "band_gap_eV": 0.0, "states_at_fermi_level_per_eV_per_atom": 0.42, "unenhanced_sommerfeld_coefficient_mJ_per_K2_per_mol_of_atoms": 0.99, "density_g_per_cm3": 8.05, "volume_Å3_per_atom": 14.47, "magnetic_order": "none", "dimensions_of_bonding": 3, "is_polar": false, "nearest_neighbours_Å": {"Cu–Cu": 2.43, "Cu–Zn": 2.51, "Zn–Zn": 2.59, "La–Zn": 3.06}, "neighbours": {"La": "8 Zn (2 at 3.06, 4 at 3.12 and 2 at 3.14 Å) and 12 Cu (4 at 3.17 and 8 at 3.34 Å)", "Cu1": "4 Cu at 2.53 Å, 6 Zn (2 at 2.64, 2 at 2.66 and 2 at 2.82 Å) and 2 La at 3.17 Å [distorted icosahedron]", "Cu2": "4 Cu (2 at 2.43 and 2 at 2.53 Å), 6 Zn (2 at 2.51, 2 at 2.66 and 2 at 2.68 Å) and 2 La at 3.34 Å [icosahedron]", "Zn1": "7 Zn (1 at 2.60, 2 at 2.80 and 4 at 3.04 Å), 6 Cu (2 at 2.64 and 4 at 2.68 Å) and 1 La at 3.06 Å", "Zn2": "7 Zn (1 at 2.59, 2 at 2.70 and 4 at 3.04 Å), 6 Cu at 2.66 Å and 1 La at 3.14 Å", "Zn3": "6 Cu (4 at 2.51 and 2 at 2.82 Å), 4 Zn (2 at 2.70 and 2 at 2.80 Å) and 2 La at 3.12 Å [distorted icosahedron]"}, "lowest_mixture_of_other_formulas": [{"formula": "Cu3Zn", "space_group": "I4/mmm", "share_of_atoms": 0.41, "formation_energy_eV_per_atom": -0.076, "structure_is_by_analogy": true}, {"formula": "LaCu2Zn3", "space_group": "P6/mmm", "share_of_atoms": 0.333, "formation_energy_eV_per_atom": -0.313, "structure_is_by_analogy": true}, {"formula": "LaCu2Zn9", "space_group": "I4_1/amd", "share_of_atoms": 0.256, "formation_energy_eV_per_atom": -0.292, "structure_is_from": "Alexandria"}], "energy_above_that_mixture_meV_per_atom": 52}, "structure": {"cell": {"a": 4.859, "b": 8.725, "c": 8.877}, "sites": [["La", "2a", 0, 0, 0], ["Cu", "4h", 0, 0.2669, 0.5], ["Cu", "8k", 0.25, 0.25, 0.25], ["Zn", "4g", 0, 0.3513, 0], ["Zn", "4i", 0, 0, 0.3542], ["Zn", "4j", 0.5, 0, 0.2206]], "relaxed_in": "r²SCAN", "before_relaxation": {"source": "a calculated one from the Alexandria database", "space_group": "Immm", "cell": {"a": 4.945, "b": 8.836, "c": 8.957}, "sites": [["La", "2a", 0, 0, 0], ["Cu", "4h", 0, 0.2696, 0.5], ["Cu", "8k", 0.25, 0.25, 0.25], ["Zn", "4g", 0, 0.3506, 0], ["Zn", "4i", 0, 0, 0.3536], ["Zn", "4j", 0.5, 0, 0.2151]]}}, "notes_on_the_results": {"notes": ["No lower state came from starting with parallel spins."]}, "run_times": {"relaxation_and_ground_state": ["The learned potential PET-MAD, first guess at the structure, which DFT may not use (13 atoms): 12 s on 4 vCPUs (AMD EPYC).", "r²SCAN single point, 4 runs (13 atoms): from 13 s (160 k-points, light settings) to 21 s (160 k-points, spin-polarised, light settings) on 4 vCPUs (AMD EPYC), summing to 70 s.", "r²SCAN single point (13 atoms, 500 k-points): 8 s on 16 vCPUs (AMD EPYC).", "r²SCAN relaxation, 2 runs (13 atoms): 15 s (256 k-points, 5 steps) and 15 s (500 k-points, 4 steps) on 16 vCPUs (AMD EPYC).", "r²SCAN single point with band energies (13 atoms, 256 k-points, bands at 228 k-points): 19 s on 16 vCPUs (AMD EPYC).", "Together these used 21 vCPU-minutes."]}}